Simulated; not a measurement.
{"formula": "Ag5AuSn", "space_group": "C2/c", "property": "relaxed structure and formation energy", "method": {"name": "r²SCAN", "program": "dft", "known_error": "On alloys and other crystals with few anions or none in our tests, it missed measured formation enthalpies by 0.05 eV per atom and volumes by 1.5% on average. Its competing phases and elements may have used any of our builds. Put on one zero, their energies agreed within 0.13 meV per atom in nine of ten, but about one magnetic run in fifty ended in another state."}, "notes": ["The values with spin–orbit coupling rest on a further run, with no atom moved. All the others leave it out.", "The hull is built from a list of measured and predicted phases of these elements, in the same method. Most of those were relaxed by a learned potential and then loosely by DFT, which in a few left the potential's cell as it was.", "In our tests the cohesive energies of 22 transition metals missed by 0.4 eV per atom on average, and a compound carries its elements' errors in proportion.", "The states at the Fermi level are averaged over about 0.1 eV.", "A label such as Ag1 counts that element's sites, in the structure's order.", "The formation energy is relative to fcc Ag, fcc Au and grey Sn.", "Our list of phases has no other structure of this formula, so none was compared.", "r²SCAN puts grey tin, the reference for Sn, about 0.1 eV per atom too far below white tin, the metal (against the real difference in Mehl et al., arXiv:2010.07168). So a metal's formation energy can be about 0.1 eV too high for each Sn atom, as our fit to measured intermetallics also finds, with a wide scatter. That changes its energy above the hull only where elemental Sn is a competing phase."], "structure": {"cell": {"a": 6.675, "b": 7.847, "c": 10.509, "beta": 107.48}, "sites": [["Ag", "4e", 0, 0.6472, 0.25], ["Ag", "8f", 0.1006, 0.0359, 0.644], ["Ag", "8f", 0.1773, 0.3988, 0.5453], ["Au", "4c", 0.25, 0.25, 0], ["Sn", "4e", 0, 0.285, 0.25]], "relaxed_in": "r²SCAN", "before_relaxation": {"source": "a calculated one from the Alexandria database", "space_group": "C2/c", "cell": {"a": 7.199, "b": 8.05, "c": 9.999, "beta": 110.79}, "sites": [["Ag", "4e", 0, 0.6054, 0.25], ["Ag", "8f", 0.1064, 0.0654, 0.652], ["Ag", "8f", 0.1758, 0.4065, 0.5387], ["Au", "4c", 0.25, 0.25, 0], ["Sn", "4e", 0, 0.2542, 0.25]]}}, "values": {"formation_energy_eV_per_atom": 0.047, "energy_above_hull_meV_per_atom": 87, "cohesive_energy_eV_per_atom": 2.96, "band_gap_eV": 0.0, "states_at_fermi_level_per_eV_per_atom": 0.29, "unenhanced_sommerfeld_coefficient_mJ_per_K2_per_mol_of_atoms": 0.67, "density_g_per_cm3": 10.82, "volume_Å3_per_atom": 18.75, "magnetic_order": "none", "formation_energy_with_spin_orbit_eV_per_atom": 0.051, "band_gap_with_spin_orbit_eV": 0.0, "states_at_fermi_level_with_spin_orbit_per_eV_per_atom": 0.29, "dimensions_of_bonding": 3, "is_polar": false, "nearest_neighbours_Å": {"Ag–Ag": 2.77, "Ag–Au": 2.78, "Ag–Sn": 2.84}, "neighbours": {"Ag1": "6 Ag (2 at 2.77, 2 at 2.88 and 2 at 2.94 Å), 2 Au at 2.78 Å and 1 Sn at 2.84 Å", "Ag2": "8 Ag at 2.86 to 3.33 Å, 2 Au at 2.91 and 3.04 Å and 2 Sn at 2.91 and 2.92 Å", "Ag3": "7 Ag at 2.77 to 3.33 Å, 2 Au at 2.86 and 2.98 Å and 2 Sn at 2.93 and 3.10 Å", "Au": "10 Ag at 2.78 to 3.04 Å and 2 Sn at 3.52 Å", "Sn": "9 Ag at 2.84 to 3.10 Å and 2 Au at 3.52 Å [2 more Ag at 3.51 Å]"}, "lowest_mixture_of_other_formulas": [{"formula": "Ag8Au", "space_group": "I4/mmm", "share_of_atoms": 0.429, "formation_energy_eV_per_atom": -0.03, "structure_is_from": "Alexandria"}, {"formula": "Ag", "share_of_atoms": 0.333}, {"formula": "Au2Sn3", "space_group": "Pnma", "share_of_atoms": 0.238, "formation_energy_eV_per_atom": -0.115, "structure_is_from": "our own calculations"}], "energy_above_that_mixture_meV_per_atom": 87}, "notes_on_the_results": {"notes": ["DFT reaches this structure both by itself and after a learned potential has taken the relaxation's first steps. No distortion of lower symmetry was looked for, except any that an order of spins or orbitals brings, so the crystal may be unstable against one.", "No lower state came from starting with parallel spins."]}, "run_times": {"relaxation_and_ground_state": ["The learned potential PET-MAD, first guess at the structure, which DFT may not use (14 atoms): 18 s on 4 vCPUs (Intel Xeon).", "r²SCAN single point, 4 runs (14 atoms): from 22 s (147 k-points, light settings) to 58 s (45 k-points, spin-polarised) on 4 vCPUs (Intel Xeon), summing to 2.6 min.", "r²SCAN single point, 6 runs (14 atoms): from 6 s (147 k-points, spin-polarised, light settings) to 36 s (384 k-points) on 16 vCPUs, summing to 1.9 min.", "r²SCAN relaxation, 5 runs (14 atoms): from 8 s (144 k-points, 4 steps) to 82 s (384 k-points, 5 steps) on 16 vCPUs, summing to 2.8 min.", "r²SCAN single point with band energies (14 atoms, 192 k-points, bands at 287 k-points): 47 s on 16 vCPUs (Intel Xeon).", "r²SCAN single point with density of states (14 atoms, 75 k-points, 600-point k-mesh for the density of states): 25 s on 16 vCPUs (Intel Xeon).", "r²SCAN+SOC single point with density of states (14 atoms, 75 k-points, 600-point k-mesh for the density of states): 1.9 min on 16 vCPUs (Intel Xeon).", "Together these used 2.3 vCPU-hours."]}}